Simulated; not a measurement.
{"formula": "BiO(IO3)", "space_group": "Pca2_1", "property": "relaxed structure and formation energy", "method": {"name": "r²SCAN+rVV10", "program": "dft", "known_error": "On layered crystals in our tests, it missed measured formation enthalpies by 0.08 eV per atom and volumes by 1.9% on average. Its competing phases and elements may have used any of our builds. Put on one zero, their energies agreed within 0.13 meV per atom in nine of ten, but about one magnetic run in fifty ended in another state."}, "notes": ["A learned potential took the relaxation's first steps, and DFT finished it. No distortion of lower symmetry was looked for, except any that an order of spins or orbitals brings, so the crystal may be unstable against one.", "The values with spin–orbit coupling rest on a further run, with no atom moved. All the others leave it out. In our tests on four compounds of Pb, formation energies lay 0.12 eV per atom below measured enthalpies on average without the coupling, and 0.03 below with it.", "The hull is built from a list of measured and predicted phases of these elements, in the same method. Most of those were relaxed by a learned potential and then loosely by DFT, which in a few left the potential's cell as it was.", "Without spin–orbit coupling, which lowers free atoms of Tl, Pb, Bi and Po, the cohesive energy is too high.", "A label such as O1 counts that element's sites, in the structure's order.", "The formation energy is relative to rhombohedral Bi, solid I₂ and O₂ molecules.", "Our list of phases has no other structure of this formula, so none was compared.", "Without spin–orbit coupling, a wide gap in r²SCAN+rVV10 of an oxide of Bi is typically within about 10% of the measured edge of absorption.", "With spin–orbit coupling a gap in r²SCAN+rVV10 is usually too narrow, so it needn't be nearer the real one than the gap without."], "structure": {"cell": {"a": 5.621, "b": 11.016, "c": 5.702}, "sites": [["Bi", "4a", 0.016, 0.1102, 0], ["I", "4a", 0.0021, 0.368, 0.4776], ["O", "4a", 0.1177, 0.2189, 0.3859], ["O", "4a", 0.1531, 0.7017, 0.227], ["O", "4a", 0.2398, 0.001, 0.7359], ["O", "4a", 0.2418, 0.4315, 0.1342]], "relaxed_in": "r²SCAN+rVV10", "before_relaxation": {"source": "a measured one from the Crystallography Open Database", "space_group": "Pca2_1", "cell": {"a": 5.658, "b": 11.039, "c": 5.748}, "sites": [["Bi", "4a", 0.0209, 0.1104, 0], ["I", "4a", 0.0023, 0.3671, 0.4755], ["O", "4a", 0.1206, 0.2196, 0.3801], ["O", "4a", 0.152, 0.7021, 0.2179], ["O", "4a", 0.2336, 0.0032, 0.7279], ["O", "4a", 0.2474, 0.4328, 0.1276]]}}, "values": {"formation_energy_eV_per_atom": -0.862, "energy_above_hull_meV_per_atom": 0, "cohesive_energy_eV_per_atom": 3.43, "band_gap_eV": 2.77, "gap_is_direct": false, "least_direct_gap_eV": 3.02, "density_g_per_cm3": 7.52, "volume_Å3_per_atom": 14.71, "magnetic_order": "none", "formation_energy_with_spin_orbit_eV_per_atom": -0.768, "band_gap_with_spin_orbit_eV": 2.54, "least_direct_gap_with_spin_orbit_eV": 2.78, "dimensions_of_bonding": 2, "is_polar": true, "nearest_neighbours_Å": {"I–O": 1.83, "Bi–O": 2.27}, "neighbours": {"Bi": "7 O at 2.27 to 2.76 Å [1 more O at 3.18 Å]", "I": "5 O (3 at 1.83 to 1.84 and 2 at 2.48 to 2.54 Å) [IO₃ trigonal pyramid]", "O1": "1 I at 1.84 Å and 2 Bi at 2.47 and 2.57 Å", "O2": "1 I at 1.84 Å and 1 Bi at 2.76 Å (I–O–Bi 126°)", "O3": "4 Bi at 2.27 to 2.49 Å", "O4": "2 I at 1.83 and 2.48 Å (135° apart)"}, "shortest_distances_of_other_pairs_Å": {"Bi–Bi": 3.71}, "lowest_mixture_of_other_formulas": [{"formula": "Bi2I4O13", "space_group": "P2_12_12_1", "share_of_atoms": 0.768, "formation_energy_eV_per_atom": -0.677, "structure_is_from": "the Materials Project"}, {"formula": "Bi4O7", "space_group": "P-1", "share_of_atoms": 0.167, "formation_energy_eV_per_atom": -1.262, "structure_is_from": "the Materials Project"}, {"formula": "Bi5O7I", "space_group": "Ibca", "share_of_atoms": 0.066, "formation_energy_eV_per_atom": -1.319, "structure_is_from": "the Materials Project"}], "energy_above_that_mixture_meV_per_atom": -45}, "measured": ["Measured at an unlisted temperature: a = 5.658 Å, b = 11.039 Å and c = 5.748 Å (Nguyen et al., Journal of the American Chemical Society, 2011; COD 4106584). The relaxed volume is 1.6% smaller. In the measured cell, the relaxed fractional coordinates put every atom within 0.05 Å of its measured place.", "Measured: optical gap 3.27 eV (indirect, hydrothermal photocatalyst powder, UV-vis diffuse reflectance Tauc).", "Measured: optical gap 3.13 eV (orthorhombic, powder, indirect, Tauc plot, UV-vis diffuse reflectance).", "Measured: volume 14.96 Å³/atom (296 K, diffraction)."], "notes_on_the_results": {"notes": ["Through its 7 O, Bi shares edges with 6 Bi, and corners with 2 Bi and 4 I. Through its 5 O, I shares corners with 4 Bi and 4 I (I–O–I 132 to 135°).", "The strongest bonds, judged by their lengths, form layers, and the shortest contact between those is I–O at 2.75 Å.", "The relaxed crystal is itself among the listed phases, one from the Materials Project, and the Materials Project or the COD lists a sample in its space group.", "No moments survive from a start with parallel spins.", "The band gap is indirect, from a point near k = (0.41, 0.49, 0) to the zone-boundary point k = (0, 0.5, 0). The least direct gap lies at a point near k = (0.06, 0.5, 0). Here k is in the reciprocal axes of the conventional cell."]}, "run_times": {"relaxation_and_ground_state": ["r²SCAN+rVV10 single point, 2 runs (24 atoms): 12 s (18 k-points) and 30 s (24 k-points, spin-polarised) on 4 vCPUs (AMD EPYC).", "r²SCAN+rVV10 relaxation, 2 runs (24 atoms): 13 s (120 k-points, 2 steps) and 19 s (24 k-points, 11 steps) on 16 vCPUs (AMD EPYC).", "r²SCAN+rVV10 single point with band energies, 3 runs (24 atoms, 24 k-points): from 12 s (bands at 61 k-points) to 30 s (bands at 58 k-points) on 16 vCPUs, summing to 59 s.", "r²SCAN+rVV10+SOC single point with band energies, 2 runs (24 atoms, 18 k-points): 34 s (with a search for the band edges over many further k-points) and 42 s (bands at 15 k-points) on 16 vCPUs (Intel Xeon).", "Together these used 47 vCPU-minutes."]}}